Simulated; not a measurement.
{"formula": "CuMnPdO4", "space_group": "Imma", "property": "Bader charges", "method": {"name": "r²SCAN+U (U = 3 eV on Cu and 1.7 eV on Mn), with Bader's analysis of the density", "program": "our DFT code", "known_error": "In our tests on over 100 crystals, our DFT code's and VASP's mean charges of an element differed by 0.01 e in the median, and by about 0.3 e at most, in perchlorates, where our DFT code's match a calculation with all the electrons."}, "notes": ["Sites are numbered by element in the order of the structure's list, and are given only where an element's atoms differ by 0.05 e or more.", "A Bader charge is not an oxidation state: in a salt it's usually smaller, and in an alloy it also counts how the atoms share the space.", "Our own script averages the atoms' charges, and gives any maximum of the density on a bond between two like atoms of a non-metal or metalloid to those atoms.", "The remaining notes are on the crystal's structure and ground state.", "In our tests on oxides, the gap in r²SCAN with a U missed measured ones by 0.5 eV on average, and was about as often too wide as too narrow.", "r²SCAN+U can choose the wrong magnetic order, or give one to a crystal that really has none."], "structure": {"cell": {"a": 5.797, "b": 6.034, "c": 8.843}, "sites": [["Cu", "4e", 0, 0.25, 0.641], ["Mn", "4c", 0.25, 0.25, 0.25], ["Pd", "4a", 0, 0, 0], ["O", "8h", 0, 0.0328, 0.2295], ["O", "8i", 0.2329, 0.25, 1.0012]], "relaxed_in": "r²SCAN+U (U = 3 eV on Cu and 1.7 eV on Mn)", "starting_structure": "a calculated one from the Alexandria database"}, "values": {"mean_charges_e": {"Cu": 0.89, "Mn": 1.8, "Pd": 1.41, "O": -1.03}, "charges_of_unlike_sites_e": {"O1": -1.08, "O2": -0.97}, "mean_basin_volumes_Å3": {"Cu": 12.7, "Mn": 8.0, "Pd": 11.1, "O": 11.4}}, "ground_state": {"method": "r²SCAN+U", "program": "our DFT code", "energy_above_hull_meV_per_atom": 103, "magnetic_order": "antiferromagnetic"}, "run_times": {"this_property": ["Our DFT code, r²SCAN+U single point with Bader charges (14 atoms, 245 k-points, spin-polarised): 32 s on 16 vCPUs (AMD EPYC)."]}}